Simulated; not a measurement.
{"formula": "Co2(AsO4)(OH)", "space_group": "Pnnm", "property": "altermagnetism and spin splitting", "method": {"name": "r²SCAN+U (U = 2.3 eV on Co)", "program": "dft", "known_error": "Its classing of a given order agreed with a second analysis for all 137 antiferromagnets in our tests, and r²SCAN overstated the largest splitting by 40% in the one metal that we set against photoemission (Yang et al., arXiv:2405.12575)."}, "notes": ["These values belong to the calculated collinear order, which may well not be the real one, and another order would have others.", "A mean splitting is over a k-mesh with points where symmetry allows no splitting, which in our tests made it typically 5% too low, and can hide most of a small one.", "The remaining notes are on the crystal's structure and ground state.", "In our tests on oxides, the gap in r²SCAN with a U missed measured ones by 0.5 eV on average, and was about as often too wide as too narrow.", "r²SCAN+U can choose the wrong magnetic order, or give one to a crystal that really has none."], "values": {"is_altermagnet": true, "largest_spin_moment_within_a_sphere_μB": 2.62, "wave_type": "d", "mean_splitting_in_the_top_1_eV_of_filled_states_eV": 0.007, "mean_splitting_in_the_bottom_1_eV_of_empty_states_eV": 0.007, "largest_splitting_in_those_filled_states_eV": 0.052, "is_clearly_below_other_sorts_of_order": false, "best_other_order_less_best_altermagnet_meV_per_magnetic_atom": null}, "structure": {"cell": {"a": 8.323, "b": 8.546, "c": 6.097}, "sites": [["Co", "4e", 0, 0, 0.2461], ["Co", "4g", 0.1375, 0.3729, 0], ["H", "4g", 0.2162, 0.0883, 0], ["As", "4g", 0.2486, 0.7464, 0], ["O", "4g", 0.1025, 0.6091, 0], ["O", "4g", 0.1079, 0.1286, 0], ["O", "4g", 0.4238, 0.6454, 0], ["O", "8h", 0.2294, 0.8634, 0.2228]], "relaxed_in": "r²SCAN+U (U = 2.3 eV on Co)", "starting_structure": "a measured one from the Crystallography Open Database"}, "ground_state": {"method": "r²SCAN+U", "program": "dft", "energy_above_hull_meV_per_atom": 0, "magnetic_order": "antiferromagnetic"}, "notes_on_the_results": {"notes": ["In the calculated order, spins are parallel out to 3.56 Å, and opposed in all of the Co1–Co2 pairs at 3.70 Å. An element's sites are numbered as they come in the structure. The real crystal's pattern can be another.", "It is an altermagnet, of d-wave type. No translation or inversion takes one spin's atoms to the other's, but a twofold screw rotation does. So the two spins' bands are split, with a sign that changes across two surfaces through Γ. Of the orders that were searched, the best that isn't an altermagnet came out no higher than it.", "The splittings leave out spin–orbit coupling, and are between each band and the same band of the other spin at its k-point. The largest splitting found in the top 1 eV of the filled states is 0.052 eV, between −0.79 and −0.74 eV from the valence top, at a point near k = (0.25, 0.25, 0.5). Bands are paired in order of energy, which understates a splitting where they cross. Here k is in the reciprocal axes of the conventional cell."]}}